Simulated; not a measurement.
{"formula": "YbCd6", "space_group": "I23", "property": "sound speeds, the Debye temperature, and rough estimates of the thermal conductivity", "method": {"name": "Christoffel's equation for sound, starting from the crystal as relaxed in PBE+D3", "program": "dft", "in_general": "The elastic constants, from strained cells in the ground state's own method, give the speeds and the Debye temperature. Cahill's model gives the conductivity of a glass, and Slack's formula a rough one for the crystal, with no scattering calculated and the anharmonicity guessed from Poisson's ratio. In our test on 51 measured crystals, with r²SCAN's elastic constants, Slack's was typically off by a factor of 2.6, either way. The ground state's own program gives the stresses. Our own scripts fit the elastic constants to them, and apply the published formulas.", "caveats": ["In the real crystal, the Cd₄ tetrahedron at the centre of each cluster takes several orientations at random. Here they all have the same idealised one, with corners on the threefold axes."]}, "caution": "Some of these results are doubtful; see the notes after them.", "structure": {"cell": {"a": 15.504}, "sites": [["Yb", "24f", -0.0017, 0.1876, 0.3005], ["Cd", "24f", -0.0003, 0.2386, 0.093], ["Cd", "8c", 0.434, 0.434, 0.434], ["Cd", "24f", 0.2004, 0.1177, 0.3394], ["Cd", "8c", 0.1569, 0.1569, 0.1569], ["Cd", "24f", -0.0013, 0.4046, 0.344], ["Cd", "12d", 0.4062, 0, 0], ["Cd", "8c", 0.8278, 0.8278, 0.8278], ["Cd", "24f", 0.7996, 0.8843, 0.6545], ["Cd", "12e", 0.1871, 0, 0.5]], "relaxed_in": "PBE+D3", "starting_structure": "one of 1971 from the Crystallography Open Database, in which we moved one misplaced Cd site"}, "values": {"longitudinal_sound_speed_of_a_polycrystal_in_km/s": null, "shear_sound_speed_of_a_polycrystal_in_km/s": null, "Debye_mean_of_the_sound_speeds_in_km/s": null, "highest_sound_speed_in_any_direction_in_km/s": null, "lowest_sound_speed_in_any_direction_in_km/s": null, "acoustic_impedance_of_a_polycrystal_in_MRayl": null, "Debye_temperature_from_the_elastic_constants_in_K": null, "least_lattice_thermal_conductivity_at_300_K_by_Cahill's_model_in_W/(m_K)": null, "lattice_thermal_conductivity_at_300_K_by_Slack's_formula_in_W/(m_K)": null}, "notes_on_the_results": {"notes": ["Sound, from the elastic constants by the DFT code's PBE+D3: there are no speeds to give.", "Stiffness: a strain of about 2% moves atoms by up to 0.69 Å, too far for the stresses to be taken as linear in it, so there are no reliable elastic constants. The crystal is very soft along that motion, or unstable. Atoms of the site Cd2 move furthest, one of them roughly along [110], under the strain ε₃ = −2%, ε₆ = +3%.", "A linear fit to the stresses all the same gives, in GPa, C₁₁ = 99.4, C₁₂ = 36.2, C₄₄ = 18.4 (atoms relaxed under strains of about 2%). Hill's mean of those gives a bulk modulus of 57.3 GPa and a shear modulus of 22.9 GPa. These numbers may be far off, and don't count as results."]}, "run_times": {"this_calculation": ["PBE+D3 relaxation in a fixed cell for the elastic constants, 2 runs (84 atoms, 4×4×4 k-mesh, 9 steps): 1.9 to 3.7 h each on 32 vCPUs (AMD EPYC)."]}}